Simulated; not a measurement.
{"title": "HF breaking the Si–Ge back bond of (*Ge)(*GeF)(*Si)SiF, on Si₀.₅Ge₀.₅(100)-(2×1), with one F on each dimer atom, at site 2", "sort": "cleavage of a back bond", "process": "chemical etching, by neutral molecules or atoms in a vacuum, with no ions, light or solvent", "equation": "(*Ge)(*GeF)(*Si)SiF + HF(g) → (*GeF)(*Si)SiF₂ + *GeH", "notation": "A star marks an atom that is bound to the rest of the solid, a dot a dangling bond, and (g) one molecule or atom in the gas.", "surface": "Si₀.₅Ge₀.₅(100)-(2×1), with one F on each dimer atom. It was made from the H-ended face, with F in place of each H.", "molecules": ["HF, hydrogen fluoride"], "series": [{"series": "A molecule breaks one of a surface atom's bonds (the proton's relay: none; the surface: Si₀.₅Ge₀.₅(100)-(2×1), with one F on each dimer atom; the site: 2; the bond: to *Ge (a back bond); the atom's end groups: F; the atom's bonds to the solid: 3)", "what_changes": "the etchant", "here": "HF"}, {"series": "A molecule breaks one of a surface atom's bonds (the etchant: HF; the proton's relay: none; the surface: Si₀.₅Ge₀.₅(100)-(2×1), with one F on each dimer atom; the site: 2; the atom's end groups: F; the atom's bonds to the solid: 3; the kind of bond: one to the solid)", "what_changes": "the bond", "here": "to *Ge (a back bond)"}, {"series": "A molecule breaks one of a surface atom's bonds (the etchant: HF; the proton's relay: none; the atom's end groups: F; the atom's bonds to the solid: 3; the kind of bond: one to the solid)", "what_changes": "the surface and its site, and where an atom has unlike bonds the one that breaks", "here": "Si₀.₅Ge₀.₅(100)-(2×1), with one F on each dimer atom; site 2; (*Ge)(*GeF)(*Si)SiF; bond to *Ge (a back bond)"}, {"series": "A molecule breaks one of a surface atom's bonds (the etchant: HF; the proton's relay: none; the surface: Si₀.₅Ge₀.₅(100)-(2×1), with one F on each dimer atom; the site: 2; the atom's end groups at first: F; the kind of bond: one to the solid; the earlier steps' gas: F₂)", "what_changes": "the number of earlier steps on that atom, and where an atom has unlike bonds the one that breaks", "here": "0, (*Ge)(*GeF)(*Si)SiF, bond to *Ge (a back bond)"}, {"series": "A molecule breaks one of a surface atom's bonds (the etchant: HX; the proton's relay: none; the surface: Si₀.₅Ge₀.₅(100)-(2×1), with one X on each dimer atom; the site: atom 49, (*Ge)(*GeX)(*Si)SiX; the bond: to *Ge (a back bond); the atom's end groups: X; the atom's bonds to the solid: 3)", "what_changes": "the halogen X", "here": "F"}], "method": {"slab": "The slab was cut from the bulk crystal, with 7 atomic layers and an H-capped back. The lowest 2 layers and their H are held. For this record DFT relaxed all but the 32 held atoms of the slab's 80 (Ge₂₈Si₂₈H₁₆F₈), in a periodic cell of 11.07 by 11.07 Å at 90° (1.22 nm²) that is 25 Å high. The cell's sides and the held atoms' places were set beforehand, with our DFT code, another plane-wave PAW code.", "dft": "Plane-wave PAW DFT in VASP 6.6.1, with a cutoff of 500 eV, a 2×2 mesh of k-points shifted from Γ by 0.5 and 0.5 of a step, Gaussian smearing of 0.01 eV and a dipole correction. Each gas is one molecule in a box, at the same cutoff. The PAW datasets are VASP's F_GW_new, Ge_GW, Ge_d, H_GW and Si, whose projectors are applied in real space on slabs. Of an element's two, the one with the d shell as valence is for its atoms in the bonds that the search named, those that leave, those bound to N, O or F before the step, and a gas's. Structures were converged on r²SCAN+rVV10's own forces, to 0.03 eV/Å unless a doubt says otherwise, by our optimiser, in which a learned potential only chooses the next point. Each energy is then a single point from a fresh start, with its total moment held at a whole number. Where a closed shell on a slab had orbitals that polarise easily, or a narrow gap, a start with opposed moments was tried too, and a triplet if that won, if the gap was narrow or, in r²SCAN+rVV10, if one atom had filled and empty levels close together. A molecule with a small gap was tried at other total moments. Other methods began from r²SCAN+rVV10's moments, and on a slab kept an open shell's total. The lowest state is given, and that search can miss a lower one. The values in HSE06-D3(BJ), rev-vdW-DF2 and RPBE are such single points on r²SCAN+rVV10's structures, and not those methods' own minima or saddles. RPBE has no dispersion term, so can put a state that dispersion binds, as it does a large adsorbed molecule, far too high. The values on a finer k-mesh are single points on the same structures. Short launches in RPBE start each run, seed its spins, and print the charges of r²SCAN+rVV10's orbitals, which they then hold still. Their energies and forces, of which VASP can warn, aren't used. HSE06's exact exchange is on VASP's coarser grid (PRECFOCK = Fast), which by an estimate puts about 1% of such cases off by 0.02 to 0.05 eV, or over 10% of a small value.", "search": "Paths were searched with the potential PET-MAD (PET-MAD-S 1.6, learned from r²SCAN without spin), with D3(BJ) added. From 1 choice of reacting atoms it relaxed 96 poses with the bonds half made, tried to climb from 2 of them to saddles, and drove the bonds from 10 other starts, and found 8 paths, repeats included. 2 of the lowest paths were then tried in DFT. The record gives one that runs downhill from the gas if there is one, and otherwise the lowest, preferring those without side reactions. Each saddle has a negative curvature in DFT, and was followed down on both sides. A lower path, or another reaction altogether, may exist. Any barrier between the gas and the path's start wasn't searched for in DFT. Beside those counts, a second search from 21 new starts, with another learned potential, offered DFT one further path. The lowest product was also sought by a second search, from new starts.", "clusters": "A value “on a cluster” is the slab's in HSE06-D3(BJ), plus the named method's less HSE06-D3(BJ)'s on H16F2Ge6Si3, which is cut from each structure around the reacting atoms, with H on its 15 cut bonds. A gas is its own cluster. Those runs are PySCF's, all-electron and scalar-relativistic (X2C), with density fitting and no counterpoise correction. The functionals are in x2c-TZVPPall with added diffuse functions, and the VV10 and rVV10 terms are evaluated on densities that were converged without them. Whatever the cluster leaves out, such as most of a molecule's binding by dispersion, stays the hybrid's. As a test of the cut, the change from r²SCAN+rVV10 to HSE06-D3(BJ) in the barrier differs by 0.01 eV between cluster and slab, or 1% of that value. In six steps of deposition, ωB97M-V's values on a cluster lay a mean 0.07 eV (6%) from its values on the whole slab in our DFT code, mostly binding more, and 0.19 eV (25%) for one adsorption.", "zero_point_terms": "They are harmonic, from the vibrations of 10 atoms at and around the reacting bonds, with all the others held. DFT's are from central differences of 0.03 Å, which soften the turning of an X–H, so that a free H₂'s or HF's reads up to about 200i cm⁻¹. "}, "known_errors": ["Where 17 saddles from the same search were set against experiments, mostly for small molecules on silicon and metals, r²SCAN+rVV10's energy from the gas was off by 0.38 eV on average (70% of their mean size), and too low in 16. Against seven measured activation energies of eliminations from silanes, halodisilanes and germanes in the gas, r²SCAN+rVV10 with zero-point terms was off by 0.18 eV on average (8%), and missed our mark on the changes between like reactions (0.28 eV off, or about 100% of their mean size). On those molecules ωB97M-V (7%) and CCSD(T) (5%) met our marks. The highest step of one atom's removal didn't predict the measured activation energies of eight whole etches of Si and SiO₂, and missed our mark. Three of those, all by halogens or their atoms, had a stage for which no path to a stable product was found, and the other five were off by 0.8 eV on average (about 80%). These checks, and any counts of repeated searches, are from calculations in our DFT code, another code. The quickest 26 of 28 steps that were searched afresh in both codes had the same sort of outcome, though in one a search found only a part of the path. Their r²SCAN+rVV10 barriers and other energies differed by a mean 0.018 eV (under 2%), and by at most 0.05 eV but for two reaction energies (0.13 and 0.28 eV), whose searches probably found different products. The other 2 weren't compared.", "In a random 44 steps with a whole barrier, a harder search from another seed moved that by a mean 0.04 eV (3%), and lowered no highest saddle by over 0.05 eV, but in two it found only a barrier 0.3 or 0.5 eV (5 or 48%) higher. Of eight with a partial or stray path, it lowered one by 1.05 eV (75% of those barriers' mean). Of 11 with no barrier, it gave a saddle in one. ", "Energies are electronic ones, extrapolated to no smearing, with no zero-point, thermal or entropy terms and no spin–orbit coupling. They hold for this slab and coverage, and the slab's size wasn't varied for this case."], "doubts": ["The alloy is one random arrangement, with each layer half Ge and every dimer Si–Ge, whereas Ge gathers at a real face."], "reacting_bonds": {"mechanism_searched": "The reacting Si atom gains F, and the Ge atom from which it parts gains H.", "site_and_mechanism": "directly", "bonds_to_form": ["Si49–F81", "Ge41–H82"], "bonds_to_break": ["F81–H82", "Si49–Ge41"]}, "outcome": "One saddle was found on the path.", "values": [{"quantity": "barrier", "definition": "The energy of the saddle less that of the path's start.", "eV": {"r²SCAN+rVV10": 1.54, "HSE06-D3(BJ)": 1.66, "rev-vdW-DF2": 1.48, "RPBE": 1.55, "ωB97M-V on a cluster": 1.68, "r²SCAN+rVV10 on a finer k-mesh": 1.54}, "agreement": "The slab's 3 methods with dispersion span 0.18 eV, or 12% of r²SCAN+rVV10's value.", "zero_point_term_to_add_eV": {"r²SCAN+rVV10": -0.1}}, {"quantity": "saddle's energy from the gas", "definition": "The energy of the saddle less that of the reactants apart. It's negative where the saddle lies below the gas's level.", "eV": {"r²SCAN+rVV10": 0.97, "HSE06-D3(BJ)": 1.2, "rev-vdW-DF2": 0.99, "RPBE": 1.41, "ωB97M-V on a cluster": 1.2, "r²SCAN+rVV10 on a finer k-mesh": 0.97}, "agreement": "The slab's 3 methods with dispersion agree on the sign, and span 0.23 eV, or 24% of r²SCAN+rVV10's value. RPBE, without dispersion, has the same sign as r²SCAN+rVV10.", "zero_point_term_to_add_eV": {"r²SCAN+rVV10": -0.03}}, {"quantity": "reverse barrier", "definition": "The energy of the saddle less that of the path's end.", "eV": {"r²SCAN+rVV10": 1.64, "HSE06-D3(BJ)": 1.63, "rev-vdW-DF2": 1.47, "RPBE": 1.48, "ωB97M-V on a cluster": 1.82, "r²SCAN+rVV10 on a finer k-mesh": 1.64}, "agreement": "The slab's 3 methods with dispersion span 0.17 eV, or 10% of r²SCAN+rVV10's value.", "zero_point_term_to_add_eV": {"r²SCAN+rVV10": -0.04}}, {"quantity": "adsorption energy", "definition": "The energy of the path's start less that of the reactants apart. It's negative where the gas binds, before it reacts. Only places near the reacting sites were searched.", "eV": {"r²SCAN+rVV10": -0.57, "HSE06-D3(BJ)": -0.46, "rev-vdW-DF2": -0.49, "RPBE": -0.14, "ωB97M-V on a cluster": -0.48, "r²SCAN+rVV10 on a finer k-mesh": -0.57}, "agreement": "The slab's 3 methods with dispersion agree on the sign, and span 0.11 eV, or 19% of r²SCAN+rVV10's value. RPBE, without dispersion, has the same sign as r²SCAN+rVV10.", "zero_point_term_to_add_eV": {"r²SCAN+rVV10": 0.07}}, {"quantity": "reaction energy", "definition": "The energy of the path's end less that of the reactants apart. It's negative where the step releases energy. The product is the minimum in which this path ends, and may not be the lowest.", "eV": {"r²SCAN+rVV10": -0.67, "HSE06-D3(BJ)": -0.43, "rev-vdW-DF2": -0.48, "RPBE": -0.07, "ωB97M-V on a cluster": -0.61, "r²SCAN+rVV10 on a finer k-mesh": -0.67}, "agreement": "The slab's 3 methods with dispersion agree on the sign, and span 0.24 eV, or 36% of r²SCAN+rVV10's value. RPBE, without dispersion, has the same sign as r²SCAN+rVV10.", "zero_point_term_to_add_eV": {"r²SCAN+rVV10": 0.01}}], "rate_constants": {"about": "log₁₀ of rates in s⁻¹ over one saddle at one site, by harmonic transition-state theory. Each takes its method's energies, and r²SCAN+rVV10's quantum vibrations of the atoms that the zero-point terms cover, with those under 50 cm⁻¹ raised to that. The spread is that of the methods with dispersion. It isn't the whole error, since tunnelling, other paths, anharmonic motion and the other atoms' entropy are left out. None is given where a barrier is too low for the theory, or from a molecule that the method binds by under 3kT. They haven't been checked against measurements, and aren't rates of growth or etching.", "tables": [{"of": "From the gas over the saddle. It's for a free site and an ideal gas at 1 Torr, and holds while adsorbed molecules mostly desorb again. None is given where they would mostly fill the site.", "rates": [{"celsius": 25, "log10_per_second": {"r²SCAN+rVV10": -12.6, "HSE06-D3(BJ)": -16.6, "rev-vdW-DF2": -12.9, "RPBE": -20.0, "ωB97M-V on a cluster": -16.6}, "spread_in_decades": 4.0}, {"celsius": 250, "log10_per_second": {"r²SCAN+rVV10": -5.9, "HSE06-D3(BJ)": -8.2, "rev-vdW-DF2": -6.1, "RPBE": -10.1, "ωB97M-V on a cluster": -8.2}, "spread_in_decades": 2.3}, {"celsius": 600, "log10_per_second": {"r²SCAN+rVV10": -2.2, "HSE06-D3(BJ)": -3.6, "rev-vdW-DF2": -2.3, "RPBE": -4.8, "ωB97M-V on a cluster": -3.6}, "spread_in_decades": 1.4}]}, {"of": "From the path's start over the saddle. The molecule can desorb instead, so this doesn't rank gases by how readily they react.", "rates": [{"celsius": 25, "log10_per_second": {"r²SCAN+rVV10": -11.9, "HSE06-D3(BJ)": -14.0, "rev-vdW-DF2": -10.9, "RPBE": null, "ωB97M-V on a cluster": -14.4}, "spread_in_decades": 3.5}, {"celsius": 250, "log10_per_second": {"r²SCAN+rVV10": -1.5, "HSE06-D3(BJ)": -2.6, "rev-vdW-DF2": -0.9, "RPBE": null, "ωB97M-V on a cluster": -2.9}, "spread_in_decades": 2.0}, {"celsius": 600, "log10_per_second": {"r²SCAN+rVV10": 4.1, "HSE06-D3(BJ)": 3.4, "rev-vdW-DF2": 4.5, "RPBE": null, "ωB97M-V on a cluster": 3.3}, "spread_in_decades": 1.2}]}, {"of": "Backwards from the path's end over the saddle.", "rates": [{"celsius": 25, "log10_per_second": {"r²SCAN+rVV10": -14.3, "HSE06-D3(BJ)": -14.1, "rev-vdW-DF2": -11.4, "RPBE": -11.5, "ωB97M-V on a cluster": -17.2}, "spread_in_decades": 5.8}, {"celsius": 250, "log10_per_second": {"r²SCAN+rVV10": -2.5, "HSE06-D3(BJ)": -2.4, "rev-vdW-DF2": -0.8, "RPBE": -0.9, "ωB97M-V on a cluster": -4.2}, "spread_in_decades": 3.4}, {"celsius": 600, "log10_per_second": {"r²SCAN+rVV10": 3.8, "HSE06-D3(BJ)": 3.9, "rev-vdW-DF2": 4.8, "RPBE": 4.7, "ωB97M-V on a cluster": 2.8}, "spread_in_decades": 2.0}]}]}, "notes": ["A separate search over sites and conformers found no product of this equation alone that lies more than 0.05 eV below this path's."], "states": {"about": "All of these are r²SCAN+rVV10's, unless a key names another method. An atom's number is its place in the cell, and a bonded neighbour is any atom within about 1.3 times the sum of the covalent radii, which at a saddle can be a mere contact. Energies count from the surface before the step, with any arriving gas far away. An imaginary wavenumber is from DFT's curvature along a direction that the optimiser's model gave, so its size is roughly a lower limit. Stiff vibrations are the harmonic ones above 1300 cm⁻¹, of the atoms around the reacting bonds alone. A slab's gap and edges are those of the whole thin slab at its k-points, surface states and underside included, so they aren't the material's own. Those points omit Γ, so they can overstate even the slab's gap, and serve only to compare states. Where a molecule has no bound empty level, its LUMO is a state of its box. The dipole is the whole cell's, and is positive where its positive end is on top. Bader's charges are left out where their basins were doubtful, and on a slab with covalent bonds between like atoms, where their signs can mislead. Hirshfeld's are on another scale, and are usually several times smaller. ", "in_order": [{"state": "the surface before the step", "is": "a minimum", "lengths_Å": {"Si49–Ge41": 2.39}, "bonded_neighbours_Å": {"Ge41": "Si49 2.39, Ge56 2.44, Ge33 2.44, Ge36 2.45", "Si49": "F73 1.59, Si42 2.35, Ge41 2.39, Ge52 2.47"}, "hirshfeld_charges_e": {"Ge41": -0.01, "Si49": 0.22}, "gap_eV": {"r²SCAN+rVV10": 1.41, "HSE06-D3(BJ)": 1.82}, "band_edges_from_the_vacuum_eV": {"r²SCAN+rVV10": {"highest_filled": -7.05, "lowest_empty": -5.64}, "HSE06-D3(BJ)": {"highest_filled": -7.36, "lowest_empty": -5.54}}, "dipole_e_Å": -1.4}, {"state": "the arriving gas", "is": "a molecule of HF", "lengths_Å": {"F81–H82": 0.92}, "stiff_vibrations_per_cm": [4055], "bonded_neighbours_Å": {"F81": "H82 0.92", "H82": "F81 0.92"}, "hirshfeld_charges_e": {"F81": -0.22, "H82": 0.22}, "homo_lumo_gap_eV": {"r²SCAN+rVV10": 9.72, "HSE06-D3(BJ)": 10.73}}, {"state": "the path's start", "is": "a minimum", "energy_eV": -0.57, "lengths_Å": {"Si49–F81": 3.68, "Ge41–H82": 3.17, "F81–H82": 0.95, "Si49–Ge41": 2.39}, "stiff_vibrations_per_cm": [3546], "bonded_neighbours_Å": {"Ge41": "Si49 2.39, Ge56 2.43, Ge33 2.44, Ge36 2.44", "Si49": "F73 1.59, Si42 2.36, Ge41 2.39, Ge52 2.47", "F81": "H82 0.95", "H82": "F81 0.95"}, "hirshfeld_charges_e": {"Ge41": -0.01, "Si49": 0.22, "F81": -0.18, "H82": 0.15}, "gap_eV": {"r²SCAN+rVV10": 1.41, "HSE06-D3(BJ)": 1.83}, "dipole_e_Å": -1.3}, {"state": "the saddle", "is": "a saddle", "energy_eV": 0.97, "lengths_Å": {"Si49–F81": 1.86, "Ge41–H82": 1.99, "F81–H82": 1.05, "Si49–Ge41": 2.83}, "angles_deg": {"H82–F81–Si49": 89, "Ge41–Si49–F81": 74, "F81–H82–Ge41": 149, "Si49–Ge41–H82": 48}, "imaginary_wavenumber_per_cm": 369, "stiff_vibrations_per_cm": [1985], "bonded_neighbours_Å": {"Ge41": "Ge36 2.45, Ge56 2.45, Ge33 2.45, Si49 2.83", "Si49": "F73 1.61, F81 1.86, Si42 2.36, Ge52 2.46, Ge41 2.83", "F81": "H82 1.05, Si49 1.86", "H82": "F81 1.05"}, "hirshfeld_charges_e": {"Ge41": -0.06, "Si49": 0.27, "F81": -0.04, "H82": 0.11}, "gap_eV": {"r²SCAN+rVV10": 1.39, "HSE06-D3(BJ)": 1.8}, "dipole_e_Å": -1.31}, {"state": "the path's end", "is": "a minimum", "energy_eV": -0.67, "lengths_Å": {"Si49–F81": 1.59, "Ge41–H82": 1.53, "F81–H82": 2.26, "Si49–Ge41": 3.63}, "stiff_vibrations_per_cm": [2074], "bonded_neighbours_Å": {"Ge41": "H82 1.53, Ge33 2.41, Ge36 2.42, Ge56 2.43", "Si49": "F81 1.59, F73 1.60, Si42 2.41, Ge52 2.44", "F81": "Si49 1.59", "H82": "Ge41 1.53"}, "hirshfeld_charges_e": {"Ge41": 0.04, "Si49": 0.36, "F81": -0.16, "H82": -0.07}, "gap_eV": {"r²SCAN+rVV10": 1.55, "HSE06-D3(BJ)": 1.96}, "dipole_e_Å": -1.4}]}, "structures": {"about": "Positions in Å of the reacting groups and the atoms that hold them, with the vacuum along +z. The minima and saddles are r²SCAN+rVV10's. The slab is periodic in its plane, so two bonded atoms may be printed a cell apart.", "the path's start": "Ge33 2.72 5.49 12.61; Ge36 5.54 2.78 12.40; Ge41 4.22 4.12 13.95; Si42 6.95 6.85 13.85; Si49 6.04 5.10 15.14; Ge52 7.76 3.33 15.13; Ge56 3.27 2.18 15.05; F73 5.69 5.51 16.64; F81 2.51 5.18 16.20; H82 2.54 4.34 16.63", "the saddle": "Ge33 2.74 5.45 12.60; Ge36 5.56 2.80 12.44; Ge41 4.27 4.16 14.02; Si42 6.98 6.88 13.87; Si49 6.47 5.22 15.46; Ge52 7.82 3.19 15.14; Ge56 3.26 2.19 15.05; F73 7.35 5.69 16.73; F81 4.97 5.48 16.55; H82 4.38 5.04 15.80", "the path's end": "Ge33 2.66 5.49 12.52; Ge36 5.54 2.78 12.38; Ge41 4.08 4.05 13.82; Si42 7.02 6.85 14.00; Si49 6.83 5.30 15.84; Ge52 7.90 3.20 15.19; Ge56 3.26 2.18 15.12; F73 7.98 5.76 16.85; F81 5.53 5.27 16.75; H82 4.98 5.05 14.56"}, "run_times": ["search for the step's paths with the learned potential PET-MAD and D3(BJ) (82 atoms): 2,084 s on 16 vCPUs (AMD EPYC).", "starts for a second search with the learned potential PET-MAD and D3(BJ) (82 atoms): 263 s on 8 vCPUs (AMD EPYC).", "searches for saddles and their ends with a learned potential, and not DFT (82 atoms): 275 s on one shared H100.", "single points on a second search's paths with the learned potential PET-MAD and D3(BJ) (82 atoms): 26 s on 4 vCPUs (AMD EPYC).", "search for the lowest product with the learned potential PET-MAD and D3(BJ) (82 atoms): 190 s on 16 vCPUs (AMD EPYC).", "first guesses at the step's saddles with the learned potential PET-MAD and D3(BJ) (82 atoms): 344 s on 16 vCPUs (AMD EPYC).", "relaxations with a learned potential, and not DFT (82 atoms): 28 s on one shared H100.", "checks of the proposed structures with the learned potential PET-MAD and D3(BJ) (82 atoms): 18 s on 8 vCPUs (Intel Xeon).", "single points of a molecule or a capped cluster in HSE06-D3(BJ), ωB97M-V, r²SCAN+rVV10, in a triple-zeta basis, in PySCF, 4 runs (25 to 27 atoms): 334 to 361 s each on 16 vCPUs (AMD EPYC).", "single points of a molecule or a capped cluster in HSE06-D3(BJ), ωB97M-V, r²SCAN+rVV10, in a triple-zeta basis, in PySCF (2 atoms): 10 s on 8 vCPUs (AMD EPYC)."]}